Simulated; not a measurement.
{"step": "SiHCl3* → SiHCl2* + Cl*", "covered_by": "F*, 18 in the cell, or 11.7 a nm²", "face": "NbSi₂(10-12)", "about": "Part of a network of reactions for the thermal atomic layer deposition of NbSi2 on itself. The slab was cut from the crystal at rev-vdW-DF2's lattice (a = 4.810, c = 6.607 Å), and is 7.6 Å thick, with its lowest 52% of atoms held and Si outermost. In rev-vdW-DF2 it had the lowest surface energy, by only 1 to 3%, of 24 endings of 6 low-index faces that aren't polar, each in its smallest cell, at chemical potentials midway between those of the film's equilibria with its two neighbouring solids. In rev-vdW-DF2's tests of this slab with Cl, CO and an adatom, a finer k-mesh than the energies' moved an energy of adsorption by up to 0.006 eV (0.5%), a wider cell (where the site was the same) by 0.01 eV (1.0%), and more held layers by 0.03 eV (2.5%), where the percentages are of those energies' mean size.", "method": "Plane-wave PAW DFT in our DFT code. rev-vdW-DF2 made the structures and vibrations, from starts that learned potentials proposed, and r²SCAN+rVV10, optB88-vdW and RPBE are single points on those structures. optB88-vdW is close kin to rev-vdW-DF2, so their agreement shows little. RPBE has no dispersion, so it binds large fragments too weakly, to the slab and to each other. A star marks what is adsorbed. Energies are electronic, with no zero-point energy unless they say so. PET-MAD ran with D3 dispersion. The slab is Nb27Si60, with its lowest 45 atoms held, in a cell of 1.53 nm² by 27.5 Å, with a dipole correction. Its k-mesh is 2×2 shifted for structures and 3×3 shifted for energies, which are extrapolated from a Gaussian smearing of 0.2 eV. Each energy had a search for lower electronic states. rev-vdW-DF2's also tested for a magnet, and the other methods have spin only where it found one. In a bond or a structure the slab's atoms are marked (s) and the layer's (l), and z is from the slab's highest atom under the layer alone. Atoms count as bonded within 1.22 times the sum of their covalent radii plus 0.1 Å, and hollows of different stacking aren't told apart. Wavenumbers are with the slab held still, so by the reduced mass the stretch of a bond to one of its atoms is too low, by up to about half where that atom is much the lighter. The layer is held still too, so the stretch of a heavy atom's bond to one of its light atoms can be several times too low. The layer's copies are spectators, and whatever the equation names is added to them. Every structure has that same count, which stay whole on the slab but are arranged anew, and its energy is taken against the layer alone, as its own search arranged it, which needn't be the lowest way. What is added can squeeze the spectators into the rest of a small cell, which can cost more than on a wide face at this coverage. Only a metal atom that is added, bare or in a complex, may bond to spectators, and not if one of its ligands is their like. Any other bond to one counts as another species, and so as another step. Whether such a layer would form, or last at a process's temperature, isn't tested here. Each reactant and product is at its lowest found, in a cell of its own with the whole layer. But SiHCl3* was sought by landing the free molecule, so a lower form may lie behind a barrier. A path may pass through such a form, and the values still count from the given one.", "the_layer_alone_in_rev-vdW-DF2": {"copies_by_their_bonds": {"F to 1 Nb and 1 Si": 11, "F to 1 Si": 6, "F to 2 Nb and 1 Si": 1}, "it_rebuilds_the_face": "It moves atoms of the slab by up to about 1.4 Å."}, "search": "The learned potential PET-MAD began 18 scans and 40 guesses with the bonds half made, tried tops in 80 further arrangements of the spectators, and refined the lowest. DFT tried 1 of its lowest paths, and a lower one may exist. Moves between sites, of the spectators too, are taken to be faster than the step.", "known_errors": ["Against 15 barriers of small molecules on Ru, Rh, Ir and NiAl, derived from measurements (three are those of functionals that match molecular beams, one of them RPBE), the mean absolute error was 0.41 eV (46% of the mean size) in rev-vdW-DF2, 0.50 (55%) in r²SCAN+rVV10, 0.35 (39%) in optB88-vdW and 0.16 (18%) in RPBE. On average rev-vdW-DF2 put the 7 from the gas 0.56 eV (77%) too low, the 5 splittings on the surface 0.29 eV (31%) too low and the 3 recombinations 0.28 eV (22%) too high. In rev-vdW-DF2, 29 differences between them of over 0.2 eV (0.87 on average) were 58% off, and 86% had the right sign. So rev-vdW-DF2 missed our pass mark (0.2 eV and 25%, with differences under 50% off and 85% right in sign). RPBE met it. Trends between faces are barely tested. No measured case had a halogen, a precursor or a large ligand, or was on Mo or a silicide.", "That check is of clean faces. Among spectators only two values were checked, water's binding among O on Ru and CO's barrier to burning among O on Rh (with 0.44 of a layer, against the measured 0.5), and the mean absolute error was 0.18 eV (20% of the mean size) in rev-vdW-DF2, 0.33 (37%) in r²SCAN+rVV10, 0.18 (21%) in optB88-vdW and 0.27 (30%) in RPBE. These are too few for a pass.", "A lower arrangement may exist. A fragment that is no step's reactant has seldom had such a start.", "Of 161 random states and tops on covered faces, a search twice as long from another seed found one lower by over 0.1 eV for 29 (18%), by 1.12 eV at most, and only a higher one for 25. It found one for 1 of the 2 that had none.", "In 14 random cases with no spin in the narrower cells, VASP's r²SCAN+rVV10 gave the saddles' heights over their two ends within 0.008 eV of this program's on average (1.0% of their mean size), and 0.04 eV at worst."], "outcome": "The top is a saddle that was converged on DFT's forces, with a negative curvature along its mode. DFT relaxations from its two sides gave the structures before and after it. Those could stop at 0.05 eV/Å, so either may be a shelf and no true minimum.", "top_above_the_reactants_eV": {"covered": {"r²SCAN+rVV10": 1.71, "optB88-vdW": 1.55, "RPBE": 2.02}}, "top_above_the_free_molecule_eV": {"covered": {"r²SCAN+rVV10": 1.3, "optB88-vdW": 1.04, "RPBE": 2.25, "signs": "agree"}}, "top_above_the_products_eV": {"covered": {"r²SCAN+rVV10": 3.04, "optB88-vdW": 2.8, "RPBE": 2.49}}, "reaction_energy_eV": {"covered": {"rev-vdW-DF2": -1.22, "r²SCAN+rVV10": -1.33, "optB88-vdW": -1.25, "RPBE": -0.47, "range": "0.86 eV, 81% of their mean size (0.11 eV without RPBE)", "signs": "agree"}, "clean": {"rev-vdW-DF2": -1.12, "r²SCAN+rVV10": -1.18, "optB88-vdW": -0.98, "RPBE": -0.65}}, "rates": {"about": "By transition-state theory, at kT/h over the highest in free energy of the top and the two sides, with no tunnelling, diffusion or count of equivalent paths. Where two fragments meet, a constant is per site, and is to be multiplied by both coverages. The adsorbate's atoms vibrate harmonically on a rigid slab, with imaginary modes and those under 50 cm⁻¹ raised to that, which understates the entropy of what is loosely bound. They leave out the layer's own vibrations and the entropy of its arrangements.", "°C": [200, 300, 400], "forward": {"rev-vdW-DF2_zero_point_change_to_the_top_eV": -0.03, "rev-vdW-DF2_prefactor_over_the_top_at_300_°C_per_s": "6.4e+11", "log10_rate_constant_per_s": {"rev-vdW-DF2": [-4.5, -1.6, 0.4], "r²SCAN+rVV10": [-6.0, -2.9, -0.7], "optB88-vdW": [-4.4, -1.5, 0.5], "RPBE": [-9.4, -5.7, -3.1], "range": [5.0, 4.2, 3.6], "range_without_RPBE": [1.6, 1.4, 1.2]}}, "backward": {"rev-vdW-DF2_zero_point_change_to_the_top_eV": -0.02, "rev-vdW-DF2_prefactor_over_the_top_at_300_°C_per_s": "9.9e+12", "log10_rate_constant_per_s": {"rev-vdW-DF2": [-16.4, -11.3, -7.6], "r²SCAN+rVV10": [-19.2, -13.6, -9.6], "optB88-vdW": [-16.6, -11.4, -7.8], "RPBE": [-13.4, -8.8, -5.5], "range": [5.8, 4.8, 4.1], "range_without_RPBE": [2.8, 2.3, 2.0]}}, "from_the_gas": {"about": "Of an ideal gas that is trapped at every collision, and then either leaves or takes this step, on 15 sites a nm². It assumes a free way to where the path begins, which may be a ready hole in the layer, so the real chance may be orders of magnitude lower.", "collisions_per_site_and_s_at_10_Pa": [6900.0, 6300.0, 5800.0], "log10_chance_per_collision_if_the_way_in_is_free": {"rev-vdW-DF2": [-17.4, -14.9, -13.2], "r²SCAN+rVV10": [-18.4, -15.8, -13.9], "optB88-vdW": [-15.6, -13.5, -12.0], "RPBE": [-28.4, -24.1, -21.0], "range": [12.8, 10.6, 9.0], "range_without_RPBE": [2.8, 2.3, 1.9]}}}, "in_rev-vdW-DF2": {"apart": {"SiHCl3*": "it lies clear of the slab", "Cl*": "Cl to 1 Nb and 1 Si", "SiHCl2*": "Si to 1 Si; Cl to 1 Nb"}, "along_the_path": {"before": {"eV_against_the_top_on_the_structures_mesh": -1.12, "parting_Si2–Cl4_Å": 2.04, "bonded": "it lies clear of the slab"}, "top": {"eV_against_the_top_on_the_structures_mesh": 0.0, "parting_Si2–Cl4_Å": 2.33, "bonded": "Si to 1 Si; Cl to 1 Nb"}, "after": {"eV_against_the_top_on_the_structures_mesh": -1.07, "parting_Si2–Cl4_Å": 3.61, "bonded": "Si to 1 Si; Cl to 1 Nb and 1 Si"}}, "at_the_top": {"bonds_to_the_slab_Å": {"Si2–Si(s)": [2.7], "Cl4–Nb(s)": [2.65]}, "own_bonds_Å": {"Cl1–Si2": 2.05, "Si2–H3": 1.49, "Si2–Cl4": 2.33, "Si2–Cl5": 2.08}, "bader_charge_e": -0.19, "bader_charges_e": {"Cl1": -0.7, "Si2": 2.41, "H3": -0.58, "Cl4": -0.61, "Cl5": -0.71}, "work_function_eV": {"the_layer_alone": 5.76, "with_it": 6.03}, "wavenumbers_cm-1": "121i 36 43 60 88 143 156 189 205 241 453 533 606 833 2134", "to_the_nearest_spectators_Å": ["H3–F(l) 2.58", "Cl4–F(l) 2.80", "Cl4–F(l) 2.88"], "structure_Å": "Cl1 0.00 0.00 2.61; Si2 -0.94 1.77 2.17; H3 -2.41 1.60 1.99; Cl4 0.73 3.18 1.36; Cl5 -0.99 2.89 3.92; Si(s) -0.88 1.30 -0.49; Nb(s) 1.29 2.74 -1.19; F(l) -4.26 1.22 0.23; F(l) -1.18 4.91 0.24; F(l) 2.68 1.38 0.25"}}, "notes": ["The clean face's top is no saddle.", "In RPBE the reactant lies above the free molecule at this structure, so barriers and rates from that state mean little there."], "doubts": ["Some of these results are doubtful; see the notes after them."], "notes_on_the_results": {"doubts": ["SiHCl3*, with the layer, moves an atom of the slab by about 1.59 Å, so it doesn't simply lie on the face as that was cut.", "In rev-vdW-DF2 3 of 5 starts of SiHCl3* on the clean face didn't stay as they were. The lowest of those became SiCl3* + H*, 0.62 eV below the given state, which may be short-lived.", "Cl*, with the layer, moves an atom of the slab by about 1.45 Å, so it doesn't simply lie on the face as that was cut.", "SiHCl2*, with the layer, moves an atom of the slab by about 1.55 Å, so it doesn't simply lie on the face as that was cut.", "The top, with the layer, moves an atom of the slab by about 1.57 Å, so it doesn't simply lie on the face as that was cut."]}, "run_times": ["a search for a fragment's layers with the learned potential PET-MAD (123 atoms): 4,929 s on 16 vCPUs (AMD EPYC).", "anneals by molecular dynamics, and relaxations with a learned potential, and not DFT (105 atoms): 82 s on one shared H100.", "relaxations with a learned potential, and not DFT (105 atoms): 2 s on one shared H100.", "rev-vdW-DF2 relaxation of a slab in our DFT code, 5 runs (105 atoms): 67 to 148 s each on 16 vCPUs (AMD EPYC).", "rev-vdW-DF2 single point on a slab in our DFT code, with a search for lower electronic states, 4 runs (105 to 110 atoms): 79 to 521 s each on 16 vCPUs (AMD EPYC, Intel Xeon).", "a search for a fragment's poses with the learned potential PET-MAD (92 atoms): 611 s on 16 vCPUs (AMD EPYC).", "a search for a step's saddles with the learned potential PET-MAD, 2 runs (92 to 110 atoms): 2,884 to 3,312 s each on 16 vCPUs (AMD EPYC).", "a search for a fragment's poses among spectators with the learned potential PET-MAD (110 atoms): 1,292 s on 16 vCPUs (AMD EPYC).", "rev-vdW-DF2 search for a saddle and its ends in our DFT code, with the learned potential PET-MAD choosing the steps (110 atoms): 800 s on 16 vCPUs (AMD EPYC).", "r²SCAN+rVV10 single point on a slab in our DFT code, with a search for lower electronic states, 2 runs (105 to 110 atoms): 161 to 781 s each on 16 vCPUs (AMD EPYC, Intel Xeon).", "optB88-vdW single point on a slab in our DFT code, with a search for lower electronic states, 2 runs (105 to 110 atoms): 64 to 154 s each on 16 vCPUs (AMD EPYC, Intel Xeon).", "RPBE single point on a slab in our DFT code, with a search for lower electronic states, 2 runs (105 to 110 atoms): 43 to 83 s each on 16 vCPUs (AMD EPYC, Intel Xeon).", "rev-vdW-DF2 force constants of an adsorbate by finite differences in our DFT code (110 atoms): 585 s on 16 vCPUs (AMD EPYC)."]}